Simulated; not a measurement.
{"formula": "Pd2In2Bi", "space_group": "P4/mbm", "property": "optical response and colour of a metal", "method": {"name": "r²SCAN", "program": "dft", "known_error": "In our tests on 21 metals, its reflectance near 633 nm missed the measured one by 4 percentage points in the median, but by 19 to 28 in copper, TiN and AuAl₂, and in an earlier test by 38 in VN."}, "notes": ["The spectrum is that of independent particles, without local fields or spin–orbit coupling. The free electrons' damping isn't calculated, but taken as 0.1 eV. The transitions between bands are smeared by 0.1 eV, and their lifetimes, which would smooth peaks and dips, are left out.", "A reflectance is a flat surface's at normal incidence, and the colour is that of its mirror reflection in daylight. They and ε are means over polarisations. The film is free-standing and has that mean ε, and the sunlight is AM1.5G. The sphere is far smaller than the wavelength, and a value for a range is a mean over photon energy.", "The lowest plasmon is taken as the first energy at which ε₁ rises through zero with an ε₂ under 2, or under 5 if that zero is sharp. The strongest peak of energy loss can lie far higher. Over 8 eV ε₁ often grazes zero, so the plasmon can be many eV wide, and another zero could have counted. Its energy hasn't been tested against measurement."], "values": {"unscreened_plasma_energy_of_free_electrons_eV": 5.99, "least_unscreened_plasma_energy_over_polarisations_eV": 5.73, "polarisation_of_plasmon_and_onset": "along c", "lowest_plasmon_eV": 10.74, "interband_onset_eV": null, "reflectance_percent": {"450 nm": 67, "550 nm": 73, "633 nm": 72, "650 nm": 72}, "permittivity_at_633_nm": {"ε1": -14, "ε2": 24}, "interband_ε2": {"0.5 eV": 60, "0.75 eV": 55, "1 eV": 51, "1.25 eV": 54, "1.5 eV": 33, "2 eV": 23, "3 eV": 9.2, "5 eV": 7.1}, "plasmonic_quality_−ε1/ε2_at_633_nm": 0.58, "colour_CIELAB": {"L*": 88, "a*": -3, "b*": 5, "C*": 5}, "sunlight_absorbed_by_an_opaque_piece_percent": 28, "daylight_through_a_10_nm_film_percent": 18, "width_of_hyperbolic_range_eV": 0.0, "absorption_of_a_small_sphere_in_water_um2_per_um3": {"400 to 700 nm": 15, "700 to 1350 nm": 2.9}, "mean_interband_ε2_from_800_to_2500_nm": 51}, "structure": {"cell": {"a": 7.969, "c": 3.208}, "sites": [["Pd", "4g", 0.146, 0.646, 0], ["In", "4h", 0.3515, 0.8515, 0.5], ["Bi", "2a", 0, 0, 0]], "relaxed_in": "r²SCAN", "starting_structure": "a calculated one from the Alexandria database"}, "ground_state": {"method": "r²SCAN", "program": "dft", "energy_above_hull_meV_per_atom": 124, "magnetic_order": "none"}, "notes_on_the_results": {"notes": ["The free electrons' plasma energy is 5.99 eV (5.7 across c and 6.5 along c). The plasmon is given for light polarised along c, where the crystal conducts best. With the transitions between bands, the lowest plasmon lies at 10.74 eV, where that polarisation's ε₁ rises through zero and ε₂, with the free electrons' part, is 1.2.", "For light polarised along c, the ε₂ of the transitions between bands is already over 1 at 0.3 eV, the lowest energy that is looked at, so no onset is given. A clear window, in which it stays under 1 just above the plasmon, is looked for only where the plasmon lies under 5 eV.", "At 633 nm, by axis, ε is −8.4 + 30i across c and −24 + 11i along c. Depending on the polarisation, it reflects 65% across c and 86% along c, a contrast of 20 points by the unrounded values.", "The absorption of a small sphere of it in water has no strong, clear peak between 0.5 and 5 eV, but rises to 74 μm² per μm³ by 5 eV. The sphere's plasmon needs ε₁ near −3.5 and a small ε₂."]}, "run_times": {"this_property": ["r²SCAN single point with independent-particle optics (10 atoms, 288 k-points, 144-point k-mesh for the optics, 157 bands, k·p interpolation between the k-points): 2.7 min on 4 vCPUs (Intel Xeon)."]}}